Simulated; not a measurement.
{"formula": "InGaAs2", "space_group": "P-4m2", "property": "point defect", "of": {"defect": "As on In's site"}, "method": {"name": "HSE06 supercell at one k-point, with the atoms held where r²SCAN+rVV10 left them after a search in PBEsol, and corrected for its size", "program": "VASP 6.6.1, with our DFT code for the band gap and the permittivities, our DFT code for the step to the valence-band top, and pydefect 0.10.1 for the correction", "known_error": "This sort of defect wasn't checked systematically, but donors' levels deeper than 0.1 eV were 0.3 eV from measured ones on average, and anion vacancies' 0.5 eV. Any check of this hybrid's levels against measurement, here or in the notes, used r²SCAN's step from the supercell's highest filled level to the valence-band top. None was repeated with the hybrid's own step, which is used here. That step is calculated in our DFT code, and is taken to be the same in VASP."}, "notes": ["Only the nearest neighbours are listed, so longer bonds may be left out."], "caution": "Some of these results are doubtful; see the notes after them.", "structure": {"cell": {"a": 4.136, "c": 5.898}, "sites": [["In", "1a", 0, 0, 0], ["Ga", "1c", 0.5, 0.5, 0.5], ["As", "2g", 0, 0.5, 0.2702]], "relaxed_in": "r²SCAN+rVV10", "starting_structure": "a calculated one from the Materials Project"}, "values": {"host_band_gap_eV": 0.7, "stable_charges": [2, 1, 0], "further_charges_may_be_stable": true, "transition_levels": [{"charges": "+2/+1", "above_valence_band_eV": 0.38, "below_conduction_band_eV": 0.33}, {"charges": "+1/0", "above_valence_band_eV": 0.7, "below_conduction_band_eV": 0.01}]}, "ground_state": {"method": "r²SCAN+rVV10", "program": "our DFT code", "energy_above_hull_meV_per_atom": 23, "magnetic_order": "none"}, "notes_on_the_results": {"notes": ["Charges from +2 to 0 were calculated, in a supercell of 48 atoms whose images lie 11.0 Å apart. There, at one mean-value k-point, away from Γ, VASP relaxed eight defect structures with PBEsol, and then, with r²SCAN+rVV10, the best at each charge that the defect held. A relaxation stops, often at its first step in the second functional, once it is predicted to gain under 4 meV more in the first or 8 meV in the second, and that gain is counted. One that runs out of steps may have up to 50 meV left. The size correction (after Kumagai and Oba) uses a static permittivity of 14.7 to 15.3 by axis. Across a direct gap of only 0.37 eV that permittivity may be too large, and so the correction too small.", "VASP then ran HSE06 on three of the defect's structures and on the perfect cell, with the atoms held. Those are the states that were stable in r²SCAN or might become so, and the hybrid hasn't tested any other charge. The valence-band top is the perfect cell's highest level, moved by HSE06's own step from its k-point to the true top, and the gap of 0.7 eV is HSE06's by our DFT code. The step from the perfect cell's highest filled level to the valence-band top is 0.54 eV, by two HSE06 runs in our DFT code on r²SCAN+rVV10's structures: the perfect supercell at its one k-point, and the crystal's own cell on a k-mesh. Having only one k-point shifts that level, usually downwards through the exact exchange, and counting the step from it cancels that error.", "As the Fermi level rises through the gap, the defect's charge goes from +2 to +1, then 0. (+2/+1) lies 0.38 eV above the valence-band top and 0.33 eV below the conduction-band bottom. (+1/0) lies 0.70 eV above the valence-band top and 0.01 eV below the conduction-band bottom. No negative state was found to be stable in the gap.", "Counting from the valence-band top, the study from r²SCAN+rVV10's energies, in the same gap, has (+2/+1) at 0.23 eV; (+1/0) at 0.59 eV.", "At a charge of +2, it has 4 As at 2.49 Å, where In had 4 As at 2.61 Å. At a charge of +1, with one unpaired electron and 75% of the atoms' spin on five As, it has 4 As at 2.54 Å, where In had 4 As at 2.61 Å. At a charge of 0, it has 4 As at 2.59 to 2.62 Å, where In had 4 As at 2.61 Å.", "No run was made at a negative charge, since the search stops where PBEsol shows no level of the defect's own for more electrons, so such a state isn't ruled out.", "The remaining notes are on the crystal's structure and ground state.", "Another structure of this formula, one from Alexandria in space group I-42d, lies 15 meV per atom below the crystal.", "In r²SCAN+rVV10, a gap as narrow as this crystal's is often half the real one, or less."]}, "run_times": {"this_property": ["Our DFT code, r²SCAN single point, 2 runs (4 atoms): 5 s (96 k-points) and 10 s (392 k-points) on 4 vCPUs (AMD EPYC).", "Our DFT code, r²SCAN single point with band energies, 4 runs (4 atoms): from 6 s (216 k-points, bands at 3 k-points) to 14 s (216 k-points, bands at 138 k-points) on 4 vCPUs (AMD EPYC), summing to 34 s.", "Our DFT code, HSE06 single point with band energies (4 atoms, 245 k-points, bands at 1 k-point): 33 s on 16 vCPUs (AMD EPYC).", "Our DFT code, r²SCAN DFPT Γ-point phonons, permittivity and Born charges with their ground state (4 atoms, 392 k-points, further k-points of its own for the field's response): 38 s on 16 vCPUs (AMD EPYC).", "pydefect, finite-size charge corrections, 7 runs: 2 to 3 s each on 4 vCPUs, summing to 17 s.", "Our DFT code, HSE06 single point of the perfect supercell for the step to the valence-band top (48 atoms, 1 k-point): 44 s on 16 vCPUs (Intel Xeon).", "Our DFT code, HSE06 single point with band edges for the step to the valence-band top (4 atoms, 180 k-points): 35 s on 16 vCPUs (Intel Xeon).", "Its runs, timed or not, include those on the perfect crystal, and the semilocal search for the defect's structures."]}}